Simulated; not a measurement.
{"formula": "Y2Co", "space_group": "C2/m", "property": "surface energy and work function", "of": {"face": "(2 0 -1)", "termination": "Y, with Y at 0.19 Å and Co at 1.36 Å beneath it as cut"}, "method": {"name": "r²SCAN on a slab", "program": "dft", "known_error": "In our r²SCAN tests on four faces of Fe and Ni, work functions were 0.25 to 1.0 eV too low, and Fe's mean surface energy matched measurement; other magnets' are untested."}, "notes": ["The slab was started in the crystal's magnetic order, and no other was tried at the face.", "The surface stress is rough: in our test on one face of a metal, it went from 0.8 to 1.9 N/m with the mesh and the thickness.", "The moments are sizes, for each element's outermost atoms, however deep those lie. Each is within a sphere whose radius is about 0.4 of its atom's shortest bond, so a change in that bond at the face changes the value by that alone.", "The cut breaks 4.0 Y–Y (3.61 Å) bonds per nm², for the two new faces together.", "The slab is bare and stoichiometric. A learned potential (PET-OMat) chose its cut and starting positions, from which r²SCAN relaxed it. A reconstruction may have been missed, and no other thickness was tried.", "The remaining notes are on the crystal's structure and ground state.", "r²SCAN puts the magnetic metals Cr, Fe and Co too low in energy beside many of their compounds, so one that has been made can seem unstable, most of all where that element is among its competing phases.", "r²SCAN can give a metal moments that are too large, or that the real one lacks, and can choose the wrong order."], "caution": "The crystal's structure or ground state is in some doubt; see the notes after the results.", "values": {"surface_energy_J_per_m2": 0.73, "work_function_eV": 3.3, "tensile_surface_stress_averaged_over_directions_N_per_m": 0.6, "outer_atoms_move_out_from_slab_middle_A": {"Y": -0.06}, "moment_within_spheres_of_topmost_atoms_μB": {"Co": 1.28}, "their_moment_within_spheres_in_the_crystal_μB": {"Co": 1.31}}, "structure": {"cell": {"a": 12.48, "b": 3.602, "c": 8.14, "beta": 124.93}, "sites": [["Y", "4i", 0.0846, 0, 0.3954], ["Y", "4i", 0.3326, 0, 0.9234], ["Co", "4i", 0.3782, 0, 0.3067]], "relaxed_in": "r²SCAN", "starting_structure": "a calculated one from the Alexandria database", "slab": {"atoms": 24, "thickness_A": 12.1, "surface_cell": {"a": 3.6, "b": 13.72, "gamma": 90.0}}}, "ground_state": {"method": "r²SCAN", "program": "dft", "energy_above_hull_meV_per_atom": 26, "magnetic_order": "antiferromagnetic"}, "notes_on_the_results": {"notes": ["The remaining notes are on the crystal's structure and ground state.", "Learned potentials relaxed some other structures of this formula and put them higher, and DFT didn't calculate them, so one may still be lower."]}, "run_times": {"this_property": ["The learned potential PET-OMat, first guess at the structure, which DFT may not use (12 atoms): 11 s on 4 vCPUs (Intel Xeon).", "The learned potential PET-OMat, screening and relaxations of candidate slabs, 3 runs (at most 96 atoms): from 30 s (1 face) to 4.9 min (13 faces) on 16 vCPUs, summing to 6.1 min.", "r²SCAN relaxation in a fixed cell, 3 runs (spin-polarised, cell with vacuum): from 36 s (24 atoms, 30 k-points, 5 steps) to 4.0 min (12 atoms, 60 k-points, 6 steps) on 16 vCPUs, summing to 8.4 min.", "r²SCAN single point, 6 runs (spin-polarised): from 93 s (24 atoms, 60 k-points, cell with vacuum) to 6.0 min (36 atoms, 45 k-points, cell with vacuum) on 16 vCPUs (Intel Xeon), summing to 24 min.", "Together these used 10 vCPU-hours.", "These runs were for 3 cuts of its faces together."]}}